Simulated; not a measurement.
{"formula": "Y2Si2O7", "space_group": "C2/m", "property": "Seebeck coefficient against doping and temperature", "of": {"carriers": "holes"}, "method": {"name": "Boltzmann equation at a constant relaxation time, on HSE06's bands with spin–orbit coupling, as our own script fitted them to its levels and r²SCAN's", "program": "The DFT code and BoltzTraP2 26.3.1", "known_error": "In our only tests with gaps over 1 eV in r²SCAN, on three oxides and TiCoSb, whose gaps reach 2.2 eV, it fell short of all 14 measured coefficients, typically by a third."}, "notes": ["BoltzTraP2 interpolated the bands from 183 k-points that symmetry leaves distinct, and misses further points near the edges by about 1 meV.", "Each mass is that of one parabolic band with as many holes and the same conductivity or Seebeck coefficient.", "The values without an axis are for grains of all orientations side by side. In so low a symmetry the axes are the conductivity's principal ones, which are found anew at each doping and temperature.", "While one sign of carrier conducts, the coefficient depends on how the relaxation time changes with energy, and not on its length. The second set of values has scattering in proportion to the density of states, which in doped crystals missed measurements by more, nearly always falling short, and sometimes had the wrong sign.", "Doping only moves the Fermi level in the static crystal's bands, which is crude at 10²¹ per cm³. Phonon drag and polarons are left out, and whether the crystal can be so doped or so heated isn't calculated.", "The remaining notes are on the crystal's structure and ground state.", "The gap in r²SCAN is typically 20 to 30% too narrow, by our tests."], "caution": "Some of these results are doubtful; see the notes after them.", "values": {"net_doping_per_cm3": [1e+18, 1e+19, 1e+20, 1e+21], "seebeck_coefficient_microvolt_per_K": {"300 K": [687, 489, 294, 123], "600 K": [787, 589, 392, 203], "900 K": [838, 640, 442, 247]}, "seebeck_coefficient_with_scattering_by_density_of_states_microvolt_per_K": {"300 K": [614, 416, 224, 55], "600 K": [716, 518, 321, 134], "900 K": [779, 580, 383, 191]}, "seebeck_coefficient_by_axis_microvolt_per_K": {"best conducting": {"300 K": [677, 479, 285, 127], "600 K": [783, 585, 387, 199], "900 K": [826, 628, 430, 234]}, "second": {"300 K": [701, 503, 306, 121], "600 K": [792, 594, 397, 207], "900 K": [847, 648, 451, 257]}, "third": {"300 K": [696, 498, 301, 116], "600 K": [790, 592, 394, 207], "900 K": [851, 653, 455, 263]}}, "conductivity_over_relaxation_time_1e18_per_ohm_m_s": {"300 K": [0.0098, 0.098, 0.97, 8.2], "600 K": [0.0064, 0.064, 0.63, 5.6], "900 K": [0.0045, 0.045, 0.45, 4.2]}, "conductivity_over_relaxation_time_by_axis_1e18_per_ohm_m_s": {"best conducting": {"300 K": [0.015, 0.15, 1.5, 12], "600 K": [0.0095, 0.095, 0.93, 8.3], "900 K": [0.0065, 0.065, 0.65, 6.0]}, "second": {"300 K": [0.0077, 0.077, 0.78, 7.0], "600 K": [0.0053, 0.053, 0.52, 4.7], "900 K": [0.0039, 0.039, 0.39, 3.6]}, "third": {"300 K": [0.0065, 0.065, 0.65, 5.5], "600 K": [0.0043, 0.043, 0.43, 3.8], "900 K": [0.0032, 0.032, 0.32, 3.0]}}, "fermi_level_below_the_valence_band_top_eV": {"300 K": [-0.14, -0.08, -0.02, 0.06], "600 K": [-0.35, -0.24, -0.12, 0.01], "900 K": [-0.59, -0.42, -0.24, -0.05]}, "conductivity_mass_in_electron_masses": {"300 K": [2.9, 2.9, 2.9, 3.5], "600 K": [4.4, 4.4, 4.5, 5.0], "900 K": [6.2, 6.2, 6.3, 6.7]}, "seebeck_mass_in_electron_masses": {"300 K": [4.5, 4.5, 4.5, 4.6], "600 K": [4.9, 4.9, 4.9, 4.9], "900 K": [4.8, 4.8, 4.8, 4.8]}, "highest_power_factor_over_relaxation_time_1e10_W_per_m_K2_s": {"300 K": 13, "600 K": 23, "900 K": 26}, "doping_at_that_power_factor_per_cm3": {"300 K": 6e+20, "600 K": 1e+21, "900 K": 1e+21}, "seebeck_coefficient_at_that_power_factor_microvolt_per_K": {"300 K": 155, "600 K": 203, "900 K": 247}, "gap_of_these_bands_eV": 6.6}, "structure": {"cell": {"a": 6.884, "b": 8.992, "c": 4.733, "beta": 101.81}, "sites": [["Y", "4g", 0, 0.3066, 0], ["Si", "4i", 0.2178, 0, 0.4127], ["O", "2c", 0, 0, 0.5], ["O", "4i", 0.3798, 0, 0.7143], ["O", "8j", 0.2357, 0.1489, 0.2224]], "relaxed_in": "r²SCAN", "starting_structure": "a measured one from the Crystallography Open Database"}, "ground_state": {"method": "r²SCAN", "program": "dft", "energy_above_hull_meV_per_atom": 0, "magnetic_order": "none"}, "notes_on_the_results": {"notes": ["The bands are r²SCAN's, corrected by a fit to HSE06's own levels at 60 k-points. Near the edges the fit misses a point that is left out of it by about 2 meV, on average.", "The bands have a gap of 6.60 eV, against a gap of 5.46 eV in r²SCAN with spin–orbit coupling.", "Within 0.3 eV of their top, the valence bands have maxima at Γ (one valley), at the zone-boundary point k = (0, 0, 0.5) (one valley, 0.02 eV lower), at the zone-boundary point k = (0.5, 0.5, −0.5) (2 valleys, 0.16 eV lower), at a point near k = (0, 0.28, 0.5) (one valley, 0.16 eV lower) and further off at other points. Here k is in the reciprocal axes of the conventional cell. Valleys with a barrier of under 15 meV between them count as one.", "The highest power factor is sought among the dopings of 10¹⁷ to 10²¹ per cm³ that give the coefficient the carriers' own sign, and leave the Fermi level within 0.5 eV of the gap. At 600 and 900 K it is still rising at one of those limits."]}, "run_times": {"this_property": ["r²SCAN+SOC single point with band energies, 5 runs (11 atoms, 75 k-points): from 11 s (bands at 14 k-points) to 85 s (bands at 34 k-points) on 16 vCPUs, summing to 2.8 min.", "Gaussian-process model of a hybrid's correction to the bands, 3 runs: 1 to 3 s each on 4 vCPUs (AMD EPYC), summing to 6 s.", "HSE06+SOC single point with band energies, 2 runs (11 atoms, 36 k-points, light settings): 3.6 min (bands at 20 k-points) and 14 min (bands at 26 k-points) on 16 vCPUs (AMD EPYC).", "BoltzTraP2, band interpolation and Boltzmann transport (11 atoms, 9 bands, 183 irreducible k-points): 12 s on 4 vCPUs (AMD EPYC).", "BoltzTraP2, band interpolation and search for valleys (11 atoms, 9 bands, 183 irreducible k-points): 5 s on 4 vCPUs (AMD EPYC).", "Together these used 5.5 vCPU-hours."]}}